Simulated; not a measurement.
{"formula": "BaV3(BO3)4", "space_group": "P1", "property": "infrared spectrum", "method": {"name": "PBEsol+U (U = 2.4 eV on V), from the harmonic vibrations at Γ and the Born charges", "program": "dft", "known_error": "In our tests of r²SCAN on 200 measured infrared and Raman lines of 41 crystals, half of the frequencies were within 1.6% and nine in ten within 7%, soft ones worst, but no intensity was compared with a measurement; none of those tests was on a magnet or was in PBEsol+U."}, "notes": ["By symmetry, the optical modes are 57A, seen in both Raman and infrared spectra.", "Only a few kinds of bond are examined in naming a mode's motion, so it may also stretch others.", "The lines are at their harmonic, transverse frequencies. Stability away from Γ wasn't calculated. Intensities are areas, averaged over directions and for a mole of the formula as it's written. A relative one has the largest as 100. Only the main shares of the kinetic energy are given.", "The remaining notes are on the crystal's structure and ground state.", "In our tests on oxides, the gap in r²SCAN with a U missed measured ones by 0.5 eV on average, and was about as often too wide as too narrow.", "r²SCAN+U can choose the wrong magnetic order, or give one to a crystal that really has none.", "With a U, an order of the d orbitals can distort a crystal far more than it really does."], "caution": "The crystal's structure or ground state is in some doubt; see the notes after the results.", "values": {"infrared_active_lines": 57, "strongest_line_cm-1": 1059, "its_intensity_km_per_mol": 3861, "total_intensity_km_per_mol": 26285, "highest_polar_longitudinal_frequency_cm-1": 1365, "lines": [{"frequency_cm-1": 51, "symmetry": "A", "relative_intensity": 1, "raman_active": true, "kinetic_energy": "Ba 49%, O 36%"}, {"frequency_cm-1": 85, "symmetry": "A", "relative_intensity": 0, "raman_active": true, "kinetic_energy": "Ba 55%, O 26%"}, {"frequency_cm-1": 88, "symmetry": "A", "relative_intensity": 0, "raman_active": true, "kinetic_energy": "Ba 54%, O 28%"}, {"frequency_cm-1": 140, "symmetry": "A", "relative_intensity": 2, "raman_active": true, "kinetic_energy": "O 70%, V 19%"}, {"frequency_cm-1": 154, "symmetry": "A", "relative_intensity": 0, "raman_active": true, "kinetic_energy": "O 65%, V 23%", "motion": "shifts BO₃ groups"}, {"frequency_cm-1": 161, "symmetry": "A", "relative_intensity": 0, "raman_active": true, "kinetic_energy": "O 51%, V 38%"}, {"frequency_cm-1": 172, "symmetry": "A", "relative_intensity": 1, "raman_active": true, "kinetic_energy": "O 53%, V 40%"}, {"frequency_cm-1": 178, "symmetry": "A", "relative_intensity": 2, "raman_active": true, "kinetic_energy": "O 69%, V 22%"}, {"frequency_cm-1": 193, "symmetry": "A", "relative_intensity": 0, "raman_active": true, "kinetic_energy": "O 71%, V 22%"}, {"frequency_cm-1": 206, "symmetry": "A", "relative_intensity": 3, "raman_active": true, "kinetic_energy": "O 54%, V 36%"}, {"frequency_cm-1": 223, "symmetry": "A", "relative_intensity": 0, "raman_active": true, "kinetic_energy": "O 66%, V 22%"}, {"frequency_cm-1": 229, "symmetry": "A", "relative_intensity": 0, "raman_active": true, "kinetic_energy": "O 64%, V 27%"}, {"frequency_cm-1": 231, "symmetry": "A", "relative_intensity": 0, "raman_active": true, "kinetic_energy": "O 59%, V 27%"}, {"frequency_cm-1": 249, "symmetry": "A", "relative_intensity": 3, "raman_active": true, "kinetic_energy": "O 52%, V 40%"}, {"frequency_cm-1": 257, "symmetry": "A", "relative_intensity": 3, "raman_active": true, "kinetic_energy": "O 72%, V 22%"}, {"frequency_cm-1": 266, "symmetry": "A", "relative_intensity": 6, "raman_active": true, "kinetic_energy": "O 68%, V 23%"}, {"frequency_cm-1": 275, "symmetry": "A", "relative_intensity": 0, "raman_active": true, "kinetic_energy": "O 60%, V 36%"}, {"frequency_cm-1": 280, "symmetry": "A", "relative_intensity": 12, "raman_active": true, "kinetic_energy": "O 72%"}, {"frequency_cm-1": 292, "symmetry": "A", "relative_intensity": 0, "raman_active": true, "kinetic_energy": "O 61%, V 34%"}, {"frequency_cm-1": 298, "symmetry": "A", "relative_intensity": 7, "raman_active": true, "kinetic_energy": "O 66%, V 26%"}, {"frequency_cm-1": 308, "symmetry": "A", "relative_intensity": 11, "raman_active": true, "kinetic_energy": "O 74%, V 17%"}, {"frequency_cm-1": 320, "symmetry": "A", "relative_intensity": 5, "raman_active": true, "kinetic_energy": "O 81%"}, {"frequency_cm-1": 335, "symmetry": "A", "relative_intensity": 7, "raman_active": true, "kinetic_energy": "O 82%"}, {"frequency_cm-1": 353, "symmetry": "A", "relative_intensity": 8, "raman_active": true, "kinetic_energy": "O 83%", "motion": "turns BO₃ groups"}, {"frequency_cm-1": 357, "symmetry": "A", "relative_intensity": 7, "raman_active": true, "kinetic_energy": "O 79%", "motion": "turns BO₃ groups"}, {"frequency_cm-1": 377, "symmetry": "A", "relative_intensity": 15, "raman_active": true, "kinetic_energy": "O 70%, V 22%", "motion": "stretches V–O"}, {"frequency_cm-1": 381, "symmetry": "A", "relative_intensity": 10, "raman_active": true, "kinetic_energy": "O 74%, V 20%", "motion": "stretches V–O"}, {"frequency_cm-1": 391, "symmetry": "A", "relative_intensity": 13, "raman_active": true, "kinetic_energy": "O 70%, V 21%", "motion": "stretches V–O"}, {"frequency_cm-1": 397, "symmetry": "A", "relative_intensity": 7, "raman_active": true, "kinetic_energy": "O 61%, V 31%", "motion": "stretches V–O"}, {"frequency_cm-1": 410, "symmetry": "A", "relative_intensity": 12, "raman_active": true, "kinetic_energy": "O 66%, V 29%", "motion": "stretches V–O"}, {"frequency_cm-1": 421, "symmetry": "A", "relative_intensity": 36, "raman_active": true, "kinetic_energy": "O 66%, V 30%", "motion": "stretches V–O"}, {"frequency_cm-1": 440, "symmetry": "A", "relative_intensity": 56, "raman_active": true, "kinetic_energy": "O 67%, V 31%", "motion": "stretches V–O"}, {"frequency_cm-1": 472, "symmetry": "A", "relative_intensity": 1, "raman_active": true, "kinetic_energy": "O 73%, V 23%", "motion": "stretches V–O"}, {"frequency_cm-1": 540, "symmetry": "A", "relative_intensity": 2, "raman_active": true, "kinetic_energy": "O 79%", "motion": "bends BO₃ groups"}, {"frequency_cm-1": 546, "symmetry": "A", "relative_intensity": 2, "raman_active": true, "kinetic_energy": "O 80%", "motion": "bends BO₃ groups"}, {"frequency_cm-1": 579, "symmetry": "A", "relative_intensity": 0, "raman_active": true, "kinetic_energy": "O 88%", "motion": "bends BO₃ groups"}, {"frequency_cm-1": 581, "symmetry": "A", "relative_intensity": 0, "raman_active": true, "kinetic_energy": "O 86%", "motion": "bends BO₃ groups"}, {"frequency_cm-1": 605, "symmetry": "A", "relative_intensity": 2, "raman_active": true, "kinetic_energy": "O 88%", "motion": "bends BO₃ groups"}, {"frequency_cm-1": 627, "symmetry": "A", "relative_intensity": 4, "raman_active": true, "kinetic_energy": "O 68%, B 29%", "motion": "bends BO₃ groups"}, {"frequency_cm-1": 633, "symmetry": "A", "relative_intensity": 8, "raman_active": true, "kinetic_energy": "O 58%, B 39%", "motion": "bends BO₃ groups"}, {"frequency_cm-1": 647, "symmetry": "A", "relative_intensity": 3, "raman_active": true, "kinetic_energy": "O 70%, B 28%", "motion": "bends BO₃ groups"}, {"frequency_cm-1": 651, "symmetry": "A", "relative_intensity": 16, "raman_active": true, "kinetic_energy": "O 56%, B 41%", "motion": "bends BO₃ groups"}, {"frequency_cm-1": 684, "symmetry": "A", "relative_intensity": 2, "raman_active": true, "kinetic_energy": "B 58%, O 40%", "motion": "bends BO₃ groups"}, {"frequency_cm-1": 697, "symmetry": "A", "relative_intensity": 1, "raman_active": true, "kinetic_energy": "B 59%, O 39%", "motion": "bends BO₃ groups"}, {"frequency_cm-1": 702, "symmetry": "A", "relative_intensity": 8, "raman_active": true, "kinetic_energy": "B 68%, O 31%", "motion": "bends BO₃ groups"}, {"frequency_cm-1": 901, "symmetry": "A", "relative_intensity": 4, "raman_active": true, "kinetic_energy": "O 95%", "motion": "stretches B–O"}, {"frequency_cm-1": 943, "symmetry": "A", "relative_intensity": 4, "raman_active": true, "kinetic_energy": "O 91%", "motion": "stretches B–O"}, {"frequency_cm-1": 959, "symmetry": "A", "relative_intensity": 3, "raman_active": true, "kinetic_energy": "O 94%", "motion": "stretches B–O"}, {"frequency_cm-1": 988, "symmetry": "A", "relative_intensity": 3, "raman_active": true, "kinetic_energy": "O 95%", "motion": "stretches B–O"}, {"frequency_cm-1": 1059, "symmetry": "A", "relative_intensity": 100, "raman_active": true, "kinetic_energy": "B 75%, O 24%", "motion": "stretches B–O antisymmetrically"}, {"frequency_cm-1": 1076, "symmetry": "A", "relative_intensity": 51, "raman_active": true, "kinetic_energy": "B 74%, O 24%", "motion": "stretches B–O antisymmetrically"}, {"frequency_cm-1": 1124, "symmetry": "A", "relative_intensity": 51, "raman_active": true, "kinetic_energy": "B 66%, O 33%", "motion": "stretches B–O antisymmetrically"}, {"frequency_cm-1": 1169, "symmetry": "A", "relative_intensity": 74, "raman_active": true, "kinetic_energy": "B 70%, O 29%", "motion": "stretches B–O antisymmetrically"}, {"frequency_cm-1": 1198, "symmetry": "A", "relative_intensity": 15, "raman_active": true, "kinetic_energy": "B 72%, O 27%", "motion": "stretches B–O antisymmetrically"}, {"frequency_cm-1": 1287, "symmetry": "A", "relative_intensity": 13, "raman_active": true, "kinetic_energy": "B 73%, O 27%", "motion": "stretches B–O antisymmetrically"}, {"frequency_cm-1": 1305, "symmetry": "A", "relative_intensity": 56, "raman_active": true, "kinetic_energy": "B 73%, O 27%", "motion": "stretches B–O antisymmetrically"}, {"frequency_cm-1": 1330, "symmetry": "A", "relative_intensity": 25, "raman_active": true, "kinetic_energy": "B 70%, O 30%", "motion": "stretches B–O antisymmetrically"}]}, "structure": {"cell": {"a": 6.088, "b": 6.166, "c": 6.182, "alpha": 103.59, "beta": 103.27, "gamma": 102.89}, "sites": [["Ba", "1a", 0, 0, 0], ["V", "1a", 0.4389, 0.9916, 0.5547], ["V", "1a", 0.5517, 0.4365, 0.9904], ["V", "1a", 0.993, 0.5435, 0.441], ["B", "1a", 0.0569, 0.4976, 0.9378], ["B", "1a", 0.4976, 0.9328, 0.0586], ["B", "1a", 0.502, 0.4975, 0.5034], ["B", "1a", 0.9381, 0.0529, 0.4995], ["O", "1a", 0.0242, 0.6023, 0.7735], ["O", "1a", 0.0844, 0.9072, 0.4943], ["O", "1a", 0.245, 0.4036, 0.981], ["O", "1a", 0.3507, 0.631, 0.4954], ["O", "1a", 0.3988, 0.9736, 0.2324], ["O", "1a", 0.4966, 0.0788, 0.9132], ["O", "1a", 0.5077, 0.3578, 0.6549], ["O", "1a", 0.6003, 0.7582, 0.0157], ["O", "1a", 0.6462, 0.4931, 0.3574], ["O", "1a", 0.7666, 0.0142, 0.6031], ["O", "1a", 0.9029, 0.4786, 0.0734], ["O", "1a", 0.9744, 0.2255, 0.3981]], "relaxed_in": "r²SCAN+U (U = 1 eV on V)", "starting_structure": "a calculated one from the Alexandria database"}, "ground_state": {"method": "r²SCAN+U", "program": "dft", "energy_above_hull_meV_per_atom": 73, "magnetic_order": "ferromagnetic"}, "notes_on_the_results": {"notes": ["In r²SCAN+U the gap is under 0.3 eV, so the crystal was relaxed again in PBEsol+U, with a U of 2.4 eV on V. These results are for that crystal, and the structure that is given is the one from which it began. The new cell is 0.8% smaller, and its gap on the k-mesh is 0.34 eV.", "The Born charges, as means over directions and each element's atoms, are 2.90 for Ba, 3.98 for V, 2.63 for B and −2.11 for O. A line's dipole needn't follow from the mean Born charges, since their principal values run from 1.85 to 6.55 for V, from 0.76 to 4.83 for B and from −5.09 to −0.34 for O.", "The remaining notes are on the crystal's structure and ground state.", "The crystal's relaxation began in space group R32 with 20 atoms in the primitive cell, and didn't keep that symmetry."]}, "run_times": {"this_property": ["PBEsol+U single point, 4 runs (spin-polarised): from 31 s (20 atoms, 210 k-points) to 2.2 min (40 atoms, 96 k-points) on 16 vCPUs (Intel Xeon), summing to 4.3 min.", "PBEsol+U search for the lowest filling of the orbitals (40 atoms, 8 k-points, spin-polarised, light settings): 5.1 min on 4 vCPUs (Intel Xeon).", "PBEsol+U relaxation, 2 runs (40 atoms, spin-polarised): 1.7 min (100 k-points, 2 steps) and 4.7 min (48 k-points, 11 steps) on 16 vCPUs (Intel Xeon).", "PBEsol+U single point with band energies, 2 runs (20 atoms, 210 k-points, spin-polarised): 23 s (bands at 67 k-points) and 1.7 min (bands at 367 k-points) on 16 vCPUs.", "PBEsol+U DFPT Γ-point phonons, permittivity and Born charges with their ground state (20 atoms, 210 k-points, 288-point k-mesh for the field's response in a reduced basis, spin-polarised): 6.0 h on 16 vCPUs (Intel Xeon).", "Together these used 100 vCPU-hours."]}}